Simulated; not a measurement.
{"formula": "SrLaPd2Ge4", "space_group": "Amm2", "property": "relaxed structure and formation energy", "method": {"name": "r²SCAN", "program": "dft", "known_error": "On alloys and other crystals with few anions or none in our tests, it missed measured formation enthalpies by 0.05 eV per atom and volumes by 1.5% on average. Its competing phases and elements may have used any of our builds. Put on one zero, their energies agreed within 0.13 meV per atom in nine of ten, but about one magnetic run in fifty ended in another state."}, "notes": ["A learned potential took the relaxation's first steps, and DFT finished it. No distortion of lower symmetry was looked for, except any that an order of spins or orbitals brings, so the crystal may be unstable against one.", "The hull is built from a list of measured and predicted phases of these elements, in the same method. Most of those were relaxed by a learned potential and then loosely by DFT, which in a few left the potential's cell as it was.", "In our tests the cohesive energies of 22 transition metals missed by 0.4 eV per atom on average, and a compound carries its elements' errors in proportion.", "The states at the Fermi level are averaged over about 0.1 eV.", "A label such as Pd1 counts that element's sites, in the structure's order.", "Our list of phases has no other structure of this formula, so none was compared."], "values": {"formation_energy_eV_per_atom": -0.773, "energy_above_hull_meV_per_atom": 22, "cohesive_energy_eV_per_atom": 4.45, "band_gap_eV": 0.0, "states_at_fermi_level_per_eV_per_atom": 0.38, "unenhanced_sommerfeld_coefficient_mJ_per_K2_per_mol_of_atoms": 0.9, "density_g_per_cm3": 7.07, "volume_Å3_per_atom": 21.43, "magnetic_order": "none", "dimensions_of_bonding": 3, "is_polar": true, "nearest_neighbours_Å": {"Pd–Ge": 2.46, "La–Ge": 3.3, "Sr–Ge": 3.33}, "neighbours": {"Sr": "10 Ge at 3.33 to 3.42 Å and 4 Pd at 3.36 Å", "La": "10 Ge at 3.30 to 3.45 Å and 4 Pd at 3.33 Å", "Pd1": "5 Ge (1 at 2.46, 2 at 2.52 and 2 at 2.57 Å) and 4 La at 3.33 Å", "Pd2": "5 Ge (2 at 2.51, 1 at 2.52 and 2 at 2.56 Å) and 4 Sr at 3.36 Å", "Ge1 and Ge4": "4 Pd at 2.51 to 2.57 Å, 4 Ge at 3.10 Å, 2 La at 3.30 to 3.36 Å and 2 Sr at 3.35 to 3.41 Å", "Ge2": "1 Pd at 2.46 Å, 2 Ge at 2.56 Å, 4 La at 3.34 Å and 2 Sr at 3.42 Å", "Ge3": "1 Pd at 2.52 Å, 2 Ge at 2.56 Å, 4 Sr at 3.33 Å and 2 La at 3.45 Å"}, "lowest_mixture_of_other_formulas": [{"formula": "La2Pd3Ge5", "space_group": "Ibam", "share_of_atoms": 0.625, "formation_energy_eV_per_atom": -0.821, "structure_is_by_analogy": true}, {"formula": "Sr2PdGe3", "space_group": "Fmmm", "share_of_atoms": 0.375, "formation_energy_eV_per_atom": -0.753, "structure_is_from": "Alexandria"}], "energy_above_that_mixture_meV_per_atom": 22}, "structure": {"cell": {"a": 4.312, "b": 4.456, "c": 17.852}, "sites": [["Sr", "2a", 0, 0, 0], ["La", "2b", 0.5, 0, 0.2154], ["Pd", "2a", 0, 0, 0.783], ["Pd", "2b", 0.5, 0, 0.427], ["Ge", "2a", 0, 0, 0.3551], ["Ge", "2a", 0, 0, 0.6454], ["Ge", "2b", 0.5, 0, 0.5681], ["Ge", "2b", 0.5, 0, 0.8562]], "relaxed_in": "r²SCAN", "before_relaxation": {"source": "a calculated one from the Open Quantum Materials Database", "space_group": "Amm2", "cell": {"a": 4.404, "b": 4.44, "c": 17.85}, "sites": [["Sr", "2a", 0, 0, 0], ["La", "2b", 0.5, 0, 0.215], ["Pd", "2a", 0, 0, 0.7829], ["Pd", "2b", 0.5, 0, 0.4281], ["Ge", "2a", 0, 0, 0.3568], ["Ge", "2a", 0, 0, 0.6448], ["Ge", "2b", 0.5, 0, 0.5701], ["Ge", "2b", 0.5, 0, 0.8545]]}}, "notes_on_the_results": {"notes": ["The formation energy is relative to fcc Sr (ferromagnetic in r²SCAN, unlike the real metal; the moments lower that metal by about 8 meV per Sr atom), double hcp La, fcc Pd (ferromagnetic in r²SCAN, unlike the real metal; the moments lower that metal by about 10 meV per Pd atom) and diamond Ge.", "No lower state came from starting with parallel or opposed spins."]}, "run_times": {"relaxation_and_ground_state": ["The learned potential PET-MAD, first guess at the structure, which DFT may not use (8 atoms): 15 s on 4 vCPUs (AMD EPYC).", "r²SCAN single point, 9 runs (8 atoms): from 15 s (240 k-points, light settings) to 35 s (512 k-points) on 4 vCPUs (AMD EPYC), summing to 3.5 min.", "r²SCAN single point, 4 runs (16 atoms, spin-polarised, light settings): from 13 s to 20 s (both of those: 98 k-points) on 16 vCPUs (AMD EPYC), summing to 64 s.", "r²SCAN relaxation, 2 runs (8 atoms): 13 s (280 k-points, 5 steps) and 19 s (512 k-points, 4 steps) on 16 vCPUs (AMD EPYC).", "r²SCAN single point with band energies (8 atoms, 270 k-points, bands at 238 k-points): 9 s on 16 vCPUs (AMD EPYC).", "Together these used 43 vCPU-minutes."]}}